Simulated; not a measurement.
{"formula": "Rb4Np3PuS8", "space_group": "R-3m", "property": "Bader charges", "method": {"name": "r²SCAN+rVV10, with Bader's analysis of the density", "program": "our DFT code", "known_error": "In our tests on over 100 crystals, our DFT code's and VASP's mean charges of an element differed by 0.01 e in the median, and by about 0.3 e at most, in perchlorates, where our DFT code's match a calculation with all the electrons."}, "notes": ["A Bader charge is not an oxidation state: in a salt it's usually smaller, and in an alloy it also counts how the atoms share the space.", "Our own script averages the atoms' charges, and gives any maximum of the density on a bond between two like atoms of a non-metal or metalloid to those atoms.", "The values leave out spin–orbit coupling.", "The remaining notes are on the crystal's structure and ground state.", "A partly filled 5f shell has several states in r²SCAN, and a calculation can end in one that is up to 0.1 eV per atom above the lowest, with another gap and another ranking of the magnetic orders.", "The ground state's moments on neptunium and plutonium are the spins alone, without the orbital moments that spin–orbit coupling brings. The real moments on neptunium and plutonium, and their order, may be quite different, or they may vanish.", "r²SCAN puts the filled 5f levels of neptunium and plutonium too high and the empty ones too low, so the real gap may be much wider than r²SCAN's.", "With spin–orbit coupling a gap in r²SCAN+rVV10 is usually too narrow, so it needn't be nearer the real one than the gap without.", "r²SCAN+rVV10 can choose the wrong magnetic order, or give one to a crystal that really has none."], "structure": {"cell": {"a": 8.343, "c": 22.773}, "sites": [["Rb", "3a", 0, 0, 0], ["Rb", "9e", 0.5, 0, 0], ["Np", "9d", 0.5, 0, 0.5], ["Pu", "3b", 0, 0, 0.5], ["S", "6c", 0, 0, 0.2326], ["S", "18h", 0.1665, 0.8335, 0.1012]], "relaxed_in": "r²SCAN+rVV10", "starting_structure": "a calculated one from the Alexandria database"}, "values": {"mean_charges_e": {"Rb": 0.8, "Np": 1.89, "Pu": 1.81, "S": -1.33}, "mean_basin_volumes_Å3": {"Rb": 27.8, "Np": 21.4, "Pu": 21.2, "S": 32.6}}, "ground_state": {"method": "r²SCAN+rVV10", "program": "our DFT code", "energy_above_hull_meV_per_atom": 0, "magnetic_order": "ferrimagnetic"}, "run_times": {"this_property": ["Our DFT code, r²SCAN+rVV10 single point with Bader charges (16 atoms, 108 k-points, spin-polarised): 11 min on 16 vCPUs (Intel Xeon)."]}}